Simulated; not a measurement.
{"formula": "SnO2", "space_group": "P4_2/mnm", "property": "point defect", "of": {"defect": "interstitial Al"}, "method": {"name": "HSE06 supercell at one k-point, with the atoms relaxed from where r²SCAN left them after a search in PBEsol, and corrected for its size, with r²SCAN's changes of energy in a larger supercell of 144 atoms", "program": "VASP 6.6.1, with our DFT code for the band gap and the permittivities, and pydefect 0.10.1 for the correction", "known_error": "This sort of defect wasn't checked systematically, but donors' levels deeper than 0.1 eV were 0.3 eV from measured ones on average, and anion vacancies' 0.5 eV; those tests had no larger supercell and no relaxation in the hybrid. This method failed a later check on impurities of many sorts, though it would have passed without the cases in Ge. It missed 11 of 52 measured levels, and we allowed at most a fifth. With each missed one put at a band edge, it was off by 17% of the gap on average, and a guess of mid-gap by 24%. That leaves out 54 more, which it hadn't settled or hadn't been run for. Of the 33 in hosts other than Ge it missed 2, and was off by 9%, against that guess's 24%."}, "notes": ["Charges from +3 to +1 were calculated, in a supercell of 72 atoms whose images lie 9.5 Å apart. There, at one mean-value k-point, away from Γ, VASP relaxed eight defect structures with PBEsol, and then, with r²SCAN, the best at each charge that the defect held. A relaxation stops, often at its first step in the second functional, once it is predicted to gain under 4 meV more in the first or 8 meV in the second, and that gain is counted. One that runs out of steps may have up to 50 meV left. The size correction (after Kumagai and Oba) uses a static permittivity of 9.6 to 11.9 by axis.", "Only its likeliest places were calculated, so a lower one may have been missed. Only the nearest neighbours are listed, so longer bonds may be left out.", "The remaining notes are on the crystal's structure and ground state.", "The gap of an oxide of Zn, Cd, In or tetravalent Sn in r²SCAN is often half the real one."], "caution": "Some of these results are doubtful; see the notes after them.", "structure": {"cell": {"a": 4.76, "c": 3.201}, "sites": [["Sn", "2a", 0, 0, 0], ["O", "4f", 0.3059, 0.3059, 0]], "relaxed_in": "r²SCAN", "starting_structure": "a measured one from the Crystallography Open Database"}, "values": {"host_band_gap_eV": 2.84, "stable_charges": [3, 2, 1, 0], "further_charges_may_be_stable": true, "transition_levels": [{"charges": "+3/+2", "above_valence_band_eV": 2.62, "below_conduction_band_eV": 0.22, "kind": "shallow donor"}, {"charges": "+2/+1", "above_valence_band_eV": 2.74, "below_conduction_band_eV": 0.1, "kind": "shallow donor"}, {"charges": "+1/0", "above_valence_band_eV": 2.81, "below_conduction_band_eV": 0.03, "kind": "shallow donor"}]}, "ground_state": {"method": "r²SCAN", "program": "our DFT code", "energy_above_hull_meV_per_atom": 0, "magnetic_order": "none"}, "notes_on_the_results": {"notes": ["VASP then relaxed the perfect cell and two of the defect's structures in HSE06, on the same lattice. The perfect cell's atoms hardly moved. The valence-band top is the perfect cell's highest level, moved by r²SCAN's step from its k-point to the true top, and the gap of 2.8 eV is HSE06's by our DFT code. These values leave out spin–orbit coupling, which hardly changes the ground state's gap.", "With r²SCAN, VASP also relaxed the states that are stable or nearly so in a larger supercell, of 144 atoms whose images lie 13.5 Å apart, and corrected them likewise. That changed their energies by 0.00 eV at +3. HSE06 wasn't run in that cell, and its energies at those charges are given the same changes.", "As the Fermi level rises through the gap, the defect's charge goes from +3 to +2, then +1, then 0. (+3/+2) is shallow: no deeper state of its electron was found, and a hydrogen-like model with a calculated band mass of 0.22 free-electron masses binds it by roughly 0.22 eV. (+2/+1) is shallow: no deeper state of its electron was found, and a hydrogen-like model with a calculated band mass of 0.22 free-electron masses binds it by roughly 0.099 eV. (+1/0) is shallow: no supercell had that charge, and a hydrogen-like model with a calculated band mass of 0.22 free-electron masses binds it by roughly 0.025 eV. No negative state was found to be stable in the gap.", "Counting from the valence-band top, the study from r²SCAN's energies, in the same gap, has (+3/+2) shallow, about 0.22 eV from the conduction-band bottom by a hydrogen-like model; (+2/+1) shallow, about 0.099 eV from the conduction-band bottom by a hydrogen-like model; (+1/0) shallow, about 0.025 eV from the conduction-band bottom by a hydrogen-like model.", "At a charge of +3, it has 6 O at 1.79 to 2.00 Å.", "In HSE06 some of the charge is in a band at a charge of +2, so that state is left out.", "The defect's own relaxation in HSE06 gained 0.01 eV at +3.", "No run was made at a charge of 0, so a deeper state there isn't ruled out. No run was made at a negative charge, since the search stops where PBEsol shows no level of the defect's own for more electrons, so such a state isn't ruled out.", "These further numbers aren't settled. A state at a charge of +2 isn't counted, since some of the charge is in a band. If it is counted, then by HSE06's own states, at +3 and +2, (+3/+2) lies 0.09 eV inside the conduction band. The energy of so spread an electron depends on the cell. At its one k-point, the perfect crystal's lowest empty level lies 1.02 eV above the conduction-band bottom, and the electron gains up to 0.15 eV by exchange with itself.", "A shallow level's depth isn't the hybrid's own, since the model takes its mass and permittivity from the study in r²SCAN. HSE06 often makes so wide a gap too narrow, by a few tenths of an eV or, in the widest, by over 2 eV, so levels may lie further from one edge or both than is given, and one just inside the true gap may be missed.", "The functionals r²SCAN, HSE06 and DD-RSH-CAM agree that this defect can turn positive (a donor level), and that it is stable at a charge of +3, +2, +1 and 0. A level counts here however deep it is, and needn't dope the crystal. Further charges may be stable in each. Of the levels that can be compared, (+3/+2) differs most: r²SCAN, HSE06 and DD-RSH-CAM make it shallow by the same hydrogen-like model, and differ by 3% of the gap. These results aren't independent: each hybrid starts from r²SCAN's structures and spins and tries no other charge, and r²SCAN takes HSE06's band edges.", "Across a series of dopants between the atoms in this crystal, r²SCAN and HSE06 agree on the trend of the levels that both give as values. Among 9 dopants, 13 pairs of those levels have the same charges and lie at least 5% of the gap apart in some functional, and both put 13 of these pairs in the same order. That leaves out any level that one of them doesn't settle, on which they may agree less. On whether a dopant can turn positive, negative, both or neither anywhere in the gap, they agree for 8 of the 8 whose stable charges both give. DD-RSH-CAM has too few of those levels to be compared."]}, "run_times": {"this_property": ["Our DFT code, r²SCAN single point (6 atoms, 175 k-points): 2 s on 4 vCPUs (AMD EPYC).", "Our DFT code, HSE06 single point (6 atoms, 175 k-points): 9 s on 16 vCPUs (AMD EPYC).", "Our DFT code, r²SCAN single point with band energies (6 atoms, 250 k-points, bands at 4 k-points): 5 s on 4 vCPUs (AMD EPYC).", "Our DFT code, r²SCAN DFPT Γ-point phonons, permittivity and Born charges with their ground state (6 atoms, 192 k-points, further k-points of its own for the field's response): 4 s on one H100 GPU.", "pydefect, finite-size charge corrections, 12 runs: 2 to 3 s each on 4 vCPUs, summing to 25 s.", "Its runs, timed or not, include those on the perfect crystal, and the semilocal search for the defect's structures."]}}